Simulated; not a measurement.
{"formula": "La2Ti2O7", "space_group": "P2_1", "property": "point defect", "of": {"defect": "Zr on La's site", "site": ["La", "2a", 0.2792, 0.0963, 0.6148]}, "method": {"name": "HSE06 supercell at one k-point, with the atoms relaxed from where r²SCAN left them after a search in PBEsol, and corrected for its size", "program": "VASP 6.6.1, with our DFT code for the band gap and the permittivities, and pydefect 0.10.1 for the correction", "known_error": "Twenty donors' levels were 0.13 eV from measured ones on average, but the eight deeper than 0.1 eV were 0.3 off and the worst 1.2; those tests had no relaxation in the hybrid."}, "notes": ["Only the nearest neighbours are listed, so longer bonds may be left out. An element's sites are numbered in the order in which the structure lists them.", "In such a compound of Ti, HSE06's gap may be too wide as well as too narrow, and the levels' depths err with it.", "The remaining notes are on the crystal's structure and ground state.", "In a wide-gap oxide of Ti, V, Nb, Ta, Mo or W, the gap in r²SCAN is typically 0 to 15% below the measured edge of absorption, by our tests."], "caution": "Some of these results are doubtful; see the notes after them.", "structure": {"cell": {"a": 7.784, "b": 5.564, "c": 13.078, "beta": 98.57}, "sites": [["La", "2a", 0.1474, 0, 0.0819], ["La", "2a", 0.2267, 0.5906, 0.4026], ["La", "2a", 0.2792, 0.0963, 0.6148], ["La", "2a", 0.3505, 0.5429, 0.8894], ["Ti", "2a", 0.0318, 0.5845, 0.6193], ["Ti", "2a", 0.0775, 0.0533, 0.8225], ["Ti", "2a", 0.4168, 0.5491, 0.1741], ["Ti", "2a", 0.4726, 0.0858, 0.379], ["O", "2a", 0.0334, 0.3308, 0.5178], ["O", "2a", 0.0297, 0.8959, 0.686], ["O", "2a", 0.0864, 0.7929, 0.9076], ["O", "2a", 0.1033, 0.3861, 0.7266], ["O", "2a", 0.1216, 0.2734, 0.9303], ["O", "2a", 0.1741, 0.6319, 0.1952], ["O", "2a", 0.2233, 0.0508, 0.3924], ["O", "2a", 0.2733, 0.6612, 0.5932], ["O", "2a", 0.3274, 0.0217, 0.8084], ["O", "2a", 0.3834, 0.2782, 0.1028], ["O", "2a", 0.4033, 0.7633, 0.0611], ["O", "2a", 0.4381, 0.4001, 0.3154], ["O", "2a", 0.476, 0.3302, 0.5197], ["O", "2a", 0.4897, 0.8919, 0.2704]], "relaxed_in": "r²SCAN", "starting_structure": "a measured one from the Crystallography Open Database"}, "values": {"host_band_gap_eV": 4.56, "stable_charges": [1, 0], "transition_levels": [{"charges": "+1/0", "above_valence_band_eV": 3.86, "below_conduction_band_eV": 0.7}], "capture_of_a_carrier": {"charge_before": 0, "captures": "hole", "zero_phonon_line_eV": 3.86, "relaxation_energy_eV": 1.06, "mean_phonon_energy_meV": 77, "huang_rhys_factor": 13.8, "classical_barrier_to_nonradiative_capture_eV": 1.86, "emission_peak_if_radiative_eV": 2.8, "emission_width_at_300_K_eV": 0.71}}, "ground_state": {"method": "r²SCAN", "program": "our DFT code", "energy_above_hull_meV_per_atom": 0, "magnetic_order": "none"}, "notes_on_the_results": {"notes": ["Charges from +1 to −1 were calculated, in a supercell of 88 atoms whose images lie 9.6 Å apart. There, at one mean-value k-point, away from Γ, VASP relaxed 68 defect structures with PBEsol, and then, with r²SCAN, the best at each charge that the defect held. A relaxation stops, often at its first step in the second functional, once it is predicted to gain under 4 meV more in the first or 8 meV in the second, and that gain is counted. One that runs out of steps may have up to 50 meV left. The size correction (after Kumagai and Oba) uses a static permittivity of 39 to 93 by axis. Each of three sites of La had its own search through the charges. The numbers here are for the site La3, on which the defect costs least in r²SCAN, to within 0.05 eV, at a charge of 0. Of the four sites that La has, only three were calculated.", "VASP then relaxed the perfect cell and four of the defect's structures in HSE06, on the same lattice. The perfect cell's atoms moved by up to 0.03 Å, which gained 0.09 eV, and the defect's structures were given the same moves beforehand. The valence-band top is the perfect cell's highest level, moved by r²SCAN's step from its k-point to the true top. The gap of 4.56 eV is HSE06's by our DFT code on r²SCAN's structure, plus the 0.08 eV by which relaxing widened it at the cell's k-point.", "With r²SCAN, VASP also ran the states that are stable or nearly so in a larger supercell, of 176 atoms whose images lie 13.6 Å apart, but at a charge of 0, a carrier that was held in the first cell didn't stay localised there. So they all keep the first cell's energies, of which that state's is less sure than usual.", "As the Fermi level rises through the gap, the defect's charge goes from +1 to 0. (+1/0) lies 3.86 eV above the valence-band top and 0.70 eV below the conduction-band bottom. No negative state was found to be stable in the gap (though the crossing (0/−1) lies only 0.39 eV inside the conduction band).", "Counting from the valence-band top, the study from r²SCAN's energies, in HSE06's gap of 4.48 eV on r²SCAN's structure, has (+1/0) at 3.93 eV.", "At a charge of +1, it has 8 O at 2.11 to 2.49 Å, where La had 9 O at 2.42 to 2.89 Å (of which 1 O is now 3.35 Å away), and lies 0.3 Å off the site. At a charge of 0, with one unpaired electron and 87% of the atoms' spin on one Ti, it has 8 O at 2.16 to 2.51 Å, where La had 9 O at 2.42 to 2.89 Å (of which 1 O is now 3.40 Å away), and lies 0.3 Å off the site.", "The defect's own relaxation in HSE06 gained 0.03 eV at +1, 0.30 eV at 0 and 0.09 eV at −1.", "At a charge of 0 the defect can capture a hole from the valence-band top, which frees 3.86 eV. The atoms then move, by 2.1 amu^½ Å in mass-weighted distance, and give 1.06 eV to phonons, so the emission peaks at 2.80 eV. Of that relaxation, 0.28 eV is the correction for the cell's size, mostly for the ions' polarisation beyond it. The motion and its forces are only those within the cell. By the forces that set off that motion, the phonons' mean energy is 77 meV, and so the Huang–Rhys factor is 14. That makes the band 0.67 eV wide at half its height in the cold, and 0.71 eV at 300 K. The two states' parabolas cross 1.9 eV up, which is the classical barrier to capture without light. Any error in HSE06's gap passes into these energies. Stiff modes rule the phonons' mean energy, so the Huang–Rhys factor is a lower bound. This isn't the light of a transition within Zr's own d or f shells, which wasn't calculated. In our one test, HSE06 put the emission of C in GaN 0.6 eV too low.", "Where Zr has a partly filled d or f shell, its levels are less sure, since its starting structures and spins come from semilocal functionals, and a hybrid too can misplace such a shell. At a charge of −1 the extra electrons spread widely from each of the search's usual starting structures that settled in PBEsol, whose conduction band lies too low. A DX centre isn't ruled out.", "The levels on the other sites are only for information, and are from r²SCAN's energies, counted from HSE06's valence-band top. On La2 it costs 0.39 eV more in mid-gap, and has (+2/+1) at 0.81 eV; (+1/0) at 4.00 eV. On La4 it costs 0.68 eV more in mid-gap, and has (+1/0) at 4.12 eV."]}, "run_times": {"this_property": ["Our DFT code, r²SCAN single point (44 atoms, 18 k-points): 28 s on 4 vCPUs (Intel Xeon 6975P-C).", "Our DFT code, HSE06 single point with band energies (44 atoms, 12 k-points, bands at 7 k-points): 14 min on 16 vCPUs (AMD EPYC).", "Our DFT code, r²SCAN single point with band energies (44 atoms, 36 k-points, bands at 4 k-points): 53 s on 4 vCPUs (AMD EPYC 9R45).", "Our DFT code, r²SCAN DFPT Γ-point phonons, permittivity and Born charges with their ground state (44 atoms, 18 k-points, further k-points of its own for the field's response): 3.8 min on 16 vCPUs (AMD EPYC).", "Our DFT code, r²SCAN DFPT Γ-point phonons with their ground state (44 atoms, 72 k-points): 27 min on 16 vCPUs (AMD EPYC).", "pydefect, finite-size charge corrections, 98 runs: 2 to 7 s each on 4 vCPUs, summing to 4.1 min.", "Its runs, timed or not, include those on the perfect crystal, and the semilocal search for the defect's structures."]}}